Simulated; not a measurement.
{"material": "P-3m1 Sb₂Te(0001) on Cmcm V₂B₃(111)", "family": "joints between two conductors", "design": {"substrate": "V2B3", "film": "Sb2Te", "fit": 1}, "method": "One abrupt interface between two stoichiometric slabs in vacuum, at 0 K, with the film strained to the substrate. Each crystal was relaxed beforehand in r²SCAN+rVV10 in VASP. The learned potential PET-MAD ranked its faces and endings, and with D3 chose the arrangement, and but for a ferromagnet set the film's thinning and inner displacements and each slab's far face, which DFT holds as they are. r²SCAN+rVV10 in our DFT code (PAW, 480 eV, dipole correction) relaxed up to 6 Å on each side of the interface, and the same atoms of each slab alone, for up to three pairs of endings. The values are those of the pair with the highest work of separation less what its two cuts cost in the potential.", "check_against_measurements": {"summary": "The works were compared with published values for 30 pairs. The 6 pairs of solid elements, whose values rest on estimated surface energies, were 0.27 J/m² off (root mean square), but the 24 of a metal on a carbide, nitride or boride, mostly measured as liquid drops and then raised by 28% (the median by which the solid metals' calculated surface energies exceed their liquids' measured surface tensions), were 1.3 J/m² too high on average, and their differences hardly beat predicting none (1.15 against 1.26 J/m²). The work functions of 41 faces, nearly all of elements, were 0.31 eV off, and 0.11 eV too low on average. Works between other compounds, and the distance, are unchecked. About a fifth of the library was added after this comparison: most of its magnets, ordered alloys and semimetals, every crystal of over 24 atoms, and those with Pr, Nd or a noble gas.", "properties": {"work of separation": {"bar": "missed, with an error in a change of 1.18 J/m², against a bar of 0.45 and 1.44 for predicting no change", "least_change_taken_as_resolved": "1.45 J/m²"}, "contact potential": {"bar": "missed, with an error in a change of 0.41 eV, against a bar of 0.30 and 0.82 for predicting no change", "least_change_taken_as_resolved": "0.45 eV"}}}, "known_limit": "Where a line on other endings gives only their values, their warnings weren't printed. Such an ending may have a field, charge in its bands, next to no gap or rearranged atoms, as about half of those in a test of junctions did.", "warnings": ["Nothing tests whether the two crystals would react, or whether this interface could be grown. Other faces, endings or oxygen contents can give very different values."], "caution": "Some of these results are doubtful; see the notes after them.", "substrate": {"formula": "V2B3", "space_group": "Cmcm", "lattice_lengths_A": [3.02, 18.328, 2.968], "face": "(111)", "cells_in_the_ending": 1, "outer_planes_before_relaxing": "V₂B, B at 0.3 Å, VB₂ at 0.8 Å, VB₂ at 1.6 Å", "bare_work_function_eV": 4.83}, "film": {"formula": "Sb2Te", "space_group": "P-3m1", "lattice_lengths_A": [4.316, 4.316, 17.768], "face": "(0001)", "cells_in_the_ending": 1, "outer_planes_before_relaxing": "Sb, Sb at 1.5 Å", "bare_work_function_eV": 4.13}, "fit": "5 cells of Sb₂Te(0001) on 2 of V₂B₃(111), with [11-20] along [10-1], in 78.1 Å² and 145 atoms; the film is strained by −1.3% and −1.9% in the plane and +2.7% along its normal", "values": {"work_of_separation_J_per_m2": 1.23, "shortest_distance_across_A": 2.26, "contact_potential_eV": -0.7}, "standard_errors": {"work_of_separation_J_per_m2": 0.01, "contact_potential_eV": 0.03, "shortest_distance_across_A": 0.11}, "definitions": {"work_of_separation_J_per_m2": "The energy to part the interface into two relaxed slabs, with the film still strained.", "shortest_distance_across_A": "The shortest distance between an atom of the substrate and one of the film.", "contact_potential_eV": "The film's work function less the substrate's, on the bare faces that join.", "standard_errors": "Rough allowances for tied endings, a field in a slab or charge in r²SCAN's bands. They aren't statistical, and leave out the method's own error."}, "search": ["the learned potential PET-MAD, with D3's dispersion, relaxed 96 placings of 6 pairs of endings, and has a work of separation of 1.48 J/m² for this one", "V₂B₃ ends, before relaxing and in one cell of its face, in V₂B, B at 0.3 Å, VB₂ at 0.8 Å, VB₂ at 1.6 Å", "Sb₂Te ends, before relaxing and in one cell of its face, in Sb, Sb at 1.5 Å"], "other_endings": ["in the same DFT with V₂B₃ ending in VB₂, V₂B at 0.7 Å, B at 0.9 Å, VB₂ at 1.4 Å, which ranks 0.01 J/m² behind: contact potential −0.64 eV and work of separation 1.21 J/m²", "in the same DFT with Sb₂Te ending in Te, Sb at 1.7 Å, which ranks 0.13 J/m² behind: contact potential −0.64 eV and work of separation 1.09 J/m²", "another pair of endings ties with the first, in this ranking or in the potential's alone, so its values could have come first"], "bonding": "shortest distance across 2.26 Å (Sb–B, the film's atom first); contacts within 1.17 times their covalent radii and 0.7 Å of both atoms' shortest: Sb–B 6.4 per nm² at 2.26–2.52 Å, Sb–V 14.1 per nm² at 2.66–3.03 Å", "structure": {"cell_A": [[4.235, 0.0, 0.0], [2.08, 18.45, 0.0], [0.0, 0.0, 40.32]], "symbols": "B V B B V B B V V B B V B B V B B V V B B V B B V B B V V B B V B B V B B V V B B V B B V B B V V B B V B B V B B V V B B V B B V B B V V B B V B B V B B V V B B V B B V B B V V B B V B B V B B V V B Te Sb Te Sb Te Sb Sb Sb Sb Te Sb Te Sb Te Sb Sb Sb Sb Te Sb Te Sb Te Sb Sb Sb Sb Te Sb Te Sb Te Sb Sb Sb Sb Te Sb Te Sb Te Sb Sb Sb Sb", "substrate_atoms": 100, "positions_from_the_learned_potential_A": [[0.35, 1.73, 6.51], [2.38, 2.53, 6.75], [4.57, 3.37, 6.71], [2.45, 8.23, 7.25], [4.5, 9.15, 7.44], [3.47, 0.68, 7.2], [3.49, 4.26, 7.69], [1.37, 4.86, 7.94], [3.47, 6.54, 8.13], [1.36, 7.19, 8.03], [2.5, 1.45, 8.58], [0.37, 2.31, 8.73], [2.49, 3.18, 8.78], [4.6, 7.98, 9.31], [2.48, 8.86, 9.45], [1.44, 0.48, 9.53], [1.44, 3.98, 9.92], [3.56, 4.66, 9.99], [1.44, 6.28, 10.17], [3.55, 6.95, 10.26], [0.41, 1.22, 10.68], [2.53, 2.07, 10.78], [0.41, 2.93, 10.88], [2.53, 7.75, 11.42], [4.64, 8.61, 11.52], [3.6, 0.24, 11.62], [3.61, 3.75, 12.01], [1.49, 4.41, 12.09], [3.61, 6.03, 12.28], [1.49, 6.7, 12.35], [2.57, 0.97, 12.76], [0.46, 1.83, 12.86], [2.58, 2.69, 12.96], [4.68, 7.5, 13.52], [2.57, 8.35, 13.6], [4.68, 9.22, 13.73], [1.54, 3.49, 14.11], [3.66, 4.17, 14.19], [1.54, 5.78, 14.38], [3.64, 6.46, 14.48], [0.5, 0.72, 14.93], [2.64, 1.59, 14.87], [0.52, 2.42, 15.08], [2.62, 7.28, 15.75], [4.74, 8.1, 15.64], [2.55, 8.97, 15.79], [3.72, 3.26, 16.13], [1.62, 3.86, 16.28], [3.71, 5.51, 16.47], [1.56, 6.18, 16.53], [3.51, 10.96, 6.51], [5.54, 11.76, 6.75], [3.5, 12.6, 6.71], [5.61, 17.45, 7.25], [3.42, 18.37, 7.44], [2.39, 9.9, 7.2], [2.41, 13.49, 7.69], [4.52, 14.08, 7.94], [2.39, 15.77, 8.13], [4.51, 16.41, 8.03], [1.42, 10.68, 8.58], [3.52, 11.53, 8.73], [1.42, 12.41, 8.78], [3.52, 17.21, 9.31], [5.63, 18.08, 9.45], [4.6, 9.7, 9.53], [4.6, 13.21, 9.92], [2.48, 13.88, 9.99], [4.6, 15.5, 10.17], [2.48, 16.17, 10.26], [3.56, 10.44, 10.68], [1.45, 11.29, 10.78], [3.56, 12.16, 10.88], [5.68, 16.97, 11.42], [3.57, 17.83, 11.52], [2.53, 9.46, 11.62], [2.52, 12.96, 12.02], [4.64, 13.63, 12.1], [2.52, 15.26, 12.27], [4.64, 15.93, 12.34], [1.5, 10.19, 12.78], [3.61, 11.05, 12.87], [1.5, 11.91, 12.97], [3.6, 16.74, 13.51], [5.71, 17.6, 13.61], [3.6, 18.45, 13.72], [4.68, 12.7, 14.12], [2.57, 13.4, 14.18], [4.68, 15.02, 14.36], [2.55, 15.71, 14.45], [3.66, 9.95, 14.97], [1.56, 10.81, 14.92], [3.68, 11.64, 15.18], [5.77, 16.53, 15.73], [3.64, 17.32, 15.63], [5.76, 18.23, 15.86], [2.61, 12.51, 16.18], [4.75, 13.2, 16.22], [2.64, 14.77, 16.4], [4.75, 15.39, 16.5], [3.82, 4.37, 33.81], [1.7, 3.14, 32.11], [3.82, 1.9, 30.11], [3.82, 4.35, 28.15], [1.7, 3.12, 26.43], [3.82, 1.9, 23.77], [3.82, 4.35, 22.21], [4.03, 3.24, 18.37], [2.29, 0.88, 17.52], [1.69, 8.06, 33.81], [3.81, 6.83, 32.11], [1.7, 5.59, 30.11], [1.69, 8.04, 28.15], [3.81, 6.81, 26.43], [1.7, 5.59, 23.77], [1.68, 8.04, 22.2], [3.89, 7.16, 19.99], [1.74, 5.54, 18.71], [3.8, 11.75, 33.81], [1.69, 10.52, 32.11], [3.81, 9.28, 30.11], [3.8, 11.73, 28.15], [1.69, 10.5, 26.43], [3.81, 9.28, 23.77], [3.82, 11.73, 22.24], [2.25, 10.3, 19.74], [4.4, 9.23, 18.09], [5.91, 15.44, 33.81], [3.8, 14.21, 32.11], [1.68, 12.97, 30.11], [5.91, 15.42, 28.15], [3.8, 14.19, 26.43], [1.68, 12.97, 23.77], [5.92, 15.46, 22.15], [3.84, 14.06, 20.21], [1.81, 12.88, 18.51], [1.71, 0.68, 33.81], [5.91, 17.9, 32.11], [3.79, 16.66, 30.11], [1.71, 0.66, 28.15], [5.91, 17.88, 26.43], [3.79, 16.66, 23.77], [1.68, 0.65, 22.19], [5.74, 17.8, 19.85], [3.61, 16.35, 18.46]], "relaxed_positions_A": [[0.35, 1.73, 6.51], [2.38, 2.53, 6.75], [4.57, 3.37, 6.71], [2.45, 8.23, 7.25], [4.5, 9.15, 7.44], [3.47, 0.68, 7.2], [3.49, 4.26, 7.69], [1.37, 4.86, 7.94], [3.47, 6.54, 8.13], [1.36, 7.19, 8.03], [2.5, 1.45, 8.58], [0.37, 2.31, 8.73], [2.49, 3.18, 8.78], [4.6, 7.98, 9.31], [2.48, 8.86, 9.45], [1.44, 0.48, 9.53], [1.44, 3.98, 9.92], [3.56, 4.66, 9.99], [1.44, 6.28, 10.17], [3.55, 6.95, 10.26], [0.41, 1.22, 10.68], [2.53, 2.07, 10.78], [0.41, 2.93, 10.88], [2.53, 7.75, 11.42], [4.64, 8.61, 11.52], [3.6, 0.24, 11.62], [3.61, 3.75, 12.02], [1.49, 4.41, 12.1], [3.61, 6.04, 12.28], [1.48, 6.69, 12.36], [2.57, 0.97, 12.78], [0.45, 1.84, 12.87], [2.58, 2.69, 12.96], [4.68, 7.5, 13.52], [2.57, 8.35, 13.61], [4.67, 9.22, 13.74], [1.53, 3.49, 14.12], [3.66, 4.18, 14.19], [1.53, 5.78, 14.41], [3.63, 6.46, 14.5], [0.5, 0.73, 14.94], [2.64, 1.59, 14.9], [0.52, 2.42, 15.09], [2.62, 7.29, 15.77], [4.72, 8.1, 15.65], [2.54, 8.97, 15.79], [3.69, 3.27, 16.13], [1.6, 3.86, 16.29], [3.69, 5.51, 16.5], [1.53, 6.2, 16.57], [3.51, 10.96, 6.51], [5.54, 11.76, 6.75], [3.5, 12.6, 6.71], [5.61, 17.45, 7.25], [3.42, 18.37, 7.44], [2.39, 9.9, 7.2], [2.41, 13.49, 7.69], [4.52, 14.08, 7.94], [2.39, 15.77, 8.13], [4.51, 16.41, 8.03], [1.42, 10.68, 8.58], [3.52, 11.53, 8.73], [1.42, 12.41, 8.78], [3.52, 17.21, 9.31], [5.63, 18.08, 9.45], [4.6, 9.7, 9.53], [4.6, 13.21, 9.92], [2.48, 13.88, 9.99], [4.6, 15.5, 10.17], [2.48, 16.17, 10.26], [3.56, 10.44, 10.68], [1.45, 11.29, 10.78], [3.56, 12.16, 10.88], [5.68, 16.97, 11.42], [3.57, 17.83, 11.52], [2.53, 9.46, 11.62], [2.53, 12.97, 12.02], [4.65, 13.63, 12.09], [2.53, 15.26, 12.28], [4.64, 15.92, 12.35], [1.5, 10.19, 12.79], [3.61, 11.05, 12.89], [1.5, 11.91, 12.98], [3.6, 16.73, 13.52], [5.71, 17.6, 13.63], [3.59, 18.44, 13.73], [4.68, 12.7, 14.12], [2.58, 13.41, 14.18], [4.68, 15.0, 14.37], [2.54, 15.7, 14.47], [3.66, 9.95, 14.98], [1.57, 10.82, 14.94], [3.69, 11.64, 15.2], [5.77, 16.51, 15.79], [3.63, 17.31, 15.64], [5.75, 18.21, 15.85], [2.61, 12.51, 16.19], [4.77, 13.18, 16.24], [2.62, 14.75, 16.45], [4.73, 15.36, 16.52], [3.75, 4.45, 34.0], [1.64, 3.21, 32.29], [3.76, 1.98, 30.3], [3.75, 4.43, 28.34], [1.64, 3.2, 26.61], [3.76, 1.98, 23.95], [3.75, 4.43, 22.38], [4.03, 3.29, 18.37], [2.2, 0.83, 17.52], [1.63, 8.14, 34.0], [3.75, 6.9, 32.29], [1.63, 5.67, 30.3], [1.63, 8.12, 28.34], [3.75, 6.89, 26.61], [1.63, 5.67, 23.95], [1.62, 8.11, 22.37], [3.9, 7.23, 20.1], [1.78, 5.55, 18.76], [3.74, 11.83, 34.0], [1.62, 10.59, 32.29], [3.74, 9.36, 30.3], [3.74, 11.81, 28.34], [1.62, 10.58, 26.61], [3.74, 9.36, 23.95], [3.73, 11.8, 22.42], [2.28, 10.3, 19.76], [4.4, 9.23, 18.13], [5.85, 15.52, 34.0], [3.73, 14.28, 32.29], [1.62, 13.05, 30.3], [5.85, 15.5, 28.34], [3.73, 14.27, 26.61], [1.62, 13.05, 23.95], [5.84, 15.52, 22.31], [3.88, 14.05, 20.27], [1.81, 12.89, 18.55], [1.64, 0.76, 34.0], [5.84, 17.97, 32.29], [3.73, 16.74, 30.3], [1.64, 0.74, 28.34], [5.84, 17.96, 26.61], [3.73, 16.74, 23.95], [1.65, 0.74, 22.38], [5.65, 17.83, 19.84], [3.53, 16.33, 18.51]], "largest_force_eV_per_A": 0.041}, "notes_on_the_results": {"warnings": ["The interface has rearranged, moving an atom of Sb in Sb₂Te by 2.5 Å. The work includes that, and another search could end elsewhere."]}, "run_times": ["structure search with the learned potential PET-MAD and D3 (145 atoms): 399 s on 16 vCPUs (AMD EPYC).", "r²SCAN+rVV10 relaxation of a slab in our DFT code, 7 runs (45 to 145 atoms): 48 to 440 s each on 16 vCPUs (AMD EPYC, Intel Xeon).", "r²SCAN+rVV10 single point of a slab in our DFT code, 7 runs (45 to 145 atoms): 50 to 279 s each on 16 vCPUs (AMD EPYC, Intel Xeon)."]}